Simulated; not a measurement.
{"formula": "BeTe", "space_group": "P6_3mc", "property": "point defect", "of": {"defect": "interstitial H"}, "method": {"name": "r²SCAN supercell at one k-point, searched from several starting structures in PBEsol, corrected for its size, and set against HSE06's band edges", "program": "VASP 6.6.1, with our DFT code for the band edges and the permittivity, and pydefect 0.10.1 for the correction", "known_error": "Hydrogen's levels were 0.07 eV from measured ones on average in eight semiconductors; formation energies were 0.5 eV off for Schottky and Frenkel pairs, nearly all in halides, and a like calculation of neutral oxygen vacancies was 0.8 eV off."}, "notes": ["Charges from +1 to −1 were calculated, in a supercell of 48 atoms whose images lie 10.3 Å apart. There, at one mean-value k-point, away from Γ, VASP relaxed eleven defect structures with PBEsol, and then, with r²SCAN, the best at each charge that the defect held. A relaxation stops, often at its first step in the second functional, once it is predicted to gain under 4 meV more in the first or 8 meV in the second, and that gain is counted. One that runs out of steps may have up to 50 meV left. The size correction (after Kumagai and Oba) uses a static permittivity of 7.9 to 8.3 by axis.", "H₂ is taken as no richer than at 1000 K and 1 bar, and all else is at 0 K.", "The remaining notes are on the crystal's structure and ground state.", "The gap in r²SCAN is typically 20 to 30% too narrow, by our tests.", "With spin–orbit coupling a gap in r²SCAN is usually too narrow, so it needn't be nearer the real one than the gap without."], "caution": "Some of these results are doubtful; see the notes after them.", "values": {"host_band_gap_eV": 2.92, "stable_charges": [1, -1], "transition_levels": [{"charges": "+1/-1", "above_valence_band_eV": 0.67, "below_conduction_band_eV": 2.25}], "formation_energy_with_fermi_level_at_valence_band_top_eV": {"+1": 1.68, "0": 2.7, "-1": 3.02}, "formation_energy_with_fermi_level_in_mid_gap_eV": 1.56, "growth_for_these_energies": {"favours_the_defect": "most", "chemical_potentials_from_elements_at_0_K_eV": {"H": -0.71}, "in_equilibrium_with": ["H₂ gas at 1000 K and 1 bar"]}, "capture_of_a_carrier": {"charge_before": 1, "captures": "electron", "zero_phonon_line_eV": 1.9, "relaxation_energy_eV": 0.62, "mean_phonon_energy_meV": 154, "huang_rhys_factor": null, "classical_barrier_to_nonradiative_capture_eV": 0.66, "emission_peak_if_radiative_eV": 1.28, "emission_width_at_300_K_eV": 0.73}}, "structure": {"cell": {"a": 3.987, "c": 6.582}, "sites": [["Be", "2b", "1/3", "2/3", 0], ["Te", "2b", "1/3", "2/3", 0.3736]], "relaxed_in": "r²SCAN", "starting_structure": "a calculated one from the Materials Project"}, "ground_state": {"method": "r²SCAN", "program": "our DFT code", "energy_above_hull_meV_per_atom": 6, "magnetic_order": "none"}, "notes_on_the_results": {"notes": ["Aligned by the mean electrostatic potential, HSE06's valence-band top lies 0.28 eV below r²SCAN's, and its conduction-band bottom 0.07 eV above r²SCAN's, whose gap is 2.57 eV with the supercell's settings. These values leave out spin–orbit coupling, which narrows the ground state's gap by 0.29 eV. Unless it is said below, a deep level stays put while those edges move, so its depth changes by that edge's shift.", "The level (+1/−1) takes more than one electron at once (negative U), and there the charge 0 lies 0.35 eV higher.", "At a charge of +1, it has 1 Be at 1.69 Å and 1 Te at 1.71 Å. At a charge of −1, it has 2 Be at 1.43 Å, and 2 Be atoms have moved 0.9 to 1.0 Å towards it.", "At a charge of +1 the defect can capture an electron from the conduction-band bottom, which frees 1.90 eV. The atoms then move, by 2.4 amu^½ Å in mass-weighted distance, and give 0.62 eV to phonons, so the emission peaks at 1.28 eV. Of that relaxation, 0.04 eV is the correction for the cell's size, mostly for the ions' polarisation beyond it. The motion and its forces are only those within the cell. By the forces that set off that motion, the phonons' mean energy is 154 meV, and so the Huang–Rhys factor is 4.0. That makes the band 0.73 eV wide at half its height in the cold, and 0.73 eV at 300 K. The two states' parabolas cross 0.66 eV up, which is the classical barrier to capture without light. Any error in HSE06's gap passes into these energies. This capture is at the level (+1/0), 1.02 eV above the valence-band top and 1.90 eV below the conduction-band bottom. That isn't among the levels above, since the state at a charge of 0 misses being stable by 0.35 eV where it comes nearest. In that state, with one unpaired electron and 67% of the atoms' spin on one Te and one Be, it has 1 Be at 1.40 Å. Stiff modes rule the phonons' mean energy, and far softer ones the atoms' motion, so that Huang–Rhys factor can't be trusted. In our tests in GaN, this method's emission peaks were 0.15 to 0.9 eV too low.", "Only the nearest neighbours are listed, so longer bonds may be left out. HSE06 often makes so wide a gap too narrow, by a few tenths of an eV or, in the widest, by over 2 eV, so levels may lie further from one edge or both than is given, and one just inside the true gap may be missed. The edges' error also passes into the formation energies of charged states, and of those with a shallow or localised carrier.", "The remaining notes are on the crystal's structure and ground state.", "The crystal lies 6 meV per atom above another structure of this formula, one from the Materials Project in space group F-43m."]}, "run_times": {"this_property": ["Our DFT code, r²SCAN single point (4 atoms, 144 k-points): 3 s on 4 vCPUs (AMD EPYC).", "Our DFT code, HSE06 single point (4 atoms, 144 k-points): 9 s on 16 vCPUs (AMD EPYC).", "Our DFT code, r²SCAN single point with band energies (4 atoms, 320 k-points, bands at 4 k-points): 8 s on 4 vCPUs (AMD EPYC).", "Our DFT code, r²SCAN DFPT Γ-point phonons, permittivity and Born charges with their ground state (4 atoms, 144 k-points, 600-point k-mesh for the density and further k-points of its own for the field's response): 31 s on 4 vCPUs (AMD EPYC).", "pydefect, finite-size charge corrections, 12 runs: 2 to 3 s each on 4 vCPUs (AMD EPYC), summing to 28 s.", "Its runs, timed or not, include those on the perfect crystal, and any on an element, but not those behind its hull of competing phases."]}}